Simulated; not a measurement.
{"film": "amorphous In–Ga–Zn oxide (In:Ga:Zn = 2:1:1)", "defect": "an oxygen vacancy", "series": "Oxygen vacancies in amorphous In–Ga–Zn oxide (In:Ga:Zn = 2:1:1), from site to site", "method": "Plane-wave PAW DFT in our DFT code, at the one k-point (¼, ¼, ¼) and at the film's own fixed lattice. r²SCAN found the structures, with the middle of a smooth cutoff at 330 eV in the searches and then at 540 eV. HSE06, DD-PBE0 and HISS are single points at those structures, at 510 eV. DD-PBE0 has 1/ε∞ = 0.267 of exact exchange, by the film's calculated ε∞, and HISS is a double range-separated hybrid. An even number of electrons was relaxed without spin, and then tested for a lower magnetic state in r²SCAN, but in the hybrids only at saddles with a narrow gap. \"HSE06, relaxed\" is no single point, but has each structure converged again in HSE06. At each charge DFT relaxed starting structures about the site, and for a full shell that stayed there a learned potential proposed more. The lowest form at the site was taken, which needn't be the lowest in the cell. Where hops were searched, it then settled, step by step, into any lower minimum that it reaches with its electrons kept, either over less than 0.2 eV or, if that minimum is no hop away, by a way no higher than its lowest hop. Values are for the settled form unless they say otherwise. A vacancy lies at that O site of the perfect film which is left over when all O are matched to those by the least movement, so it can move while trapped electrons stay on some of the same metals. An ionised one often settles at another site, and its main level then includes that move. Annealing, which wasn't done, would let an ionised one find lower sites and the glass close up further about it, and so raise its levels. A formation energy has the Fermi level at the conduction edge, counts O from ½O₂ and H from ½H₂ at rest, and has Kumagai and Oba's correction for a charge's images. A level (q/q′) is the Fermi level at which those charges tie. Levels are counted from the same method's conduction edge in the perfect cell, with its atoms at rest, so a negative one is in the gap and a positive one in the band. That edge is at Γ, from a 2×2×2 mesh. Electrons that spread over more than a quarter of the atoms are the band's, and give no value. Atoms' shares and charges, lengths and harmonic wavenumbers are r²SCAN's. A free energy adds the ideal gas and three modes for each atom that comes or goes, and no other change in the film's vibrations or edges. To see whether the glass itself had relaxed, each full shell's form was undone, with any missing O put back in the best of up to 25 holes. A form one hop away wasn't, and may include such a gain. It's the end of one of the lowest few hops, and others may end lower. In, Ga and Zn count as bonded to O within 2.65, 2.35 and 2.5 Å, and to H within 2.45, 2.2 and 2.25. A bond to O is broken or made if it passes that by 0.15 Å on both sides. Coordinates are in Å from the O, the vacant site, the H or the middle of two H.", "film's_making": "The film is modelled by 8 cubic, periodic and stoichiometric cells of 171 atoms, with no surface and no hydrogen of their own. A learned potential cooled each from a melt, at 10 K/ps from 1,900 to 700 K, at no pressure. r²SCAN relaxed the cells to zero pressure, though a cube keeps a shear stress of about 1 GPa, and aged them: it put a vacancy (neutral, and +2) or a proton at each O, or a hydride beside each metal atom, relaxed, undid that and relaxed again, and kept any form that was over 0.04 eV lower with no O–O or metal–metal bond. A wider search can still find lower ones. A sputtered or ALD film isn't made so, and its structure may differ.", "known_errors": "At 34 sites r²SCAN's search was repeated with twice the effort and another seed. Of their 60 forms, 49 kept their energy within 0.05 eV. Seven came out lower, by up to 0.4 eV (about 30% of r²SCAN's gap), and four higher, by up to 0.75. Forms in five compositions were relaxed again in cells eight times as large, in r²SCAN at the lower cutoff and with no new search. Some bare vacancies then gave their electrons to the band, and fell by 0.4 to 1.5 eV (30% of r²SCAN's gap or more), so the small cell can hold forms that a film wouldn't. They were all three neutral ones whose filled level lay within 0.3 eV of the conduction edge, three of 13 from there to 0.7, and seven of nine at +1 within 0.6, but none of 13 deeper forms. With electrons kept at the defect, 39 levels moved by 0.05 eV (root mean square; 4% of that gap), and 81 formation energies by 0.06, but 20 others, in which more than five atoms move over 0.5 Å, by 0.18 (15%). At the same structures, 16 r²SCAN levels differed in VASP by 0.04 eV, and 40 formation energies by 0.07 (root mean squares; 3 and 5% of the gap). From each method's conduction edge, 29 levels lay on average 0.57 eV higher in r²SCAN than in the RPA with G₀W₀'s edge, and 0.40 higher in HSE06 (19 and 14% of G₀W₀'s gap). DD-PBE0's and HISS's differed from the RPA's by 2 and 5% of it (root mean squares), though their gaps are 17% wider. Where the ionised vacancy barely stays at its site, how far it settles depends on the search. ", "lab_check": "We found no measured thermodynamic level or formation energy of this defect in an amorphous film, so those and their trends with composition are unchecked. In crystalline ZnO, each method makes the vacancy deep, with no stable +1 charge, as is observed. Its filled level's depth there was 32% (1.0 eV) less than its absorption peak's energy in HSE06, which misses our bar of 0.8 eV, and 9 to 11% less in DD-PBE0 and HISS. With no bar set, 53 neutral vacancies' filled levels in amorphous InGaZnO₄ were compared with the mean optical depths of states in two sorts of transistor, which were put down to vacancies only by comparison with DFT. On average HSE06's were 17 and 31% too shallow, DD-PBE0's 36 and 13% too deep, and HISS's within 15%. HSE06's gap of amorphous InGaZnO₄ is 21% under measured ones, and DD-PBE0's and HISS's are 8 to 9% over.", "cell": {"atoms": "In36 Ga18 Zn18 O99", "side_Å": 13.19, "film's_density_g/cm³": 6.1}, "site": "cell 5, site 92 (In3Ga), an O that was chosen at random, apart from its cell's others", "that_O_in_the_perfect_film": {"its_metals_(and_how_many_O_each_has)": "Ga at 1.90 Å (4 O), In at 2.12 Å (5 O), In at 2.29 Å (6 O), In at 2.32 Å (5 O)", "Bader_charge_e": -1.3, "electron's_potential_energy_over_the_mean_at_O_eV": -0.42, "atoms_within_3.5_Å_xyz": "O 0.00 0.00 0.00; Ga -1.72 0.78 0.21; In -0.34 -1.34 -1.60; In 0.41 -1.71 1.47; In 1.54 1.31 -1.14; O -1.27 -2.48 -0.08; O -2.21 0.75 -1.57; O 1.11 -0.08 -2.65; O 1.68 -0.13 2.35; O -1.60 2.37 1.03; O 1.90 -2.44 0.21; O 1.34 2.81 0.18; O -2.92 -0.22 1.12; O -0.77 -1.03 3.09; O 3.27 0.26 -0.71"}, "cell's_gap_eV": {"r²SCAN": 1.26, "HSE06": 2.34, "DD-PBE0": 3.2, "HISS": 3.25, "HSE06, relaxed": 2.39}, "calculated_static_permittivity_in_the_correction": 13.8, "charges": [{"charge": "+2", "starting_structures": "28, of which 2 went to another place or bonding", "has_settled_at_another_O_site": {"its_metals_(and_how_many_O_each_has)": "Ga at 1.84 Å (4 O), Ga at 1.87 Å (4 O), In at 2.31 Å (5 O)", "Bader_charge_e": -1.35, "electron's_potential_energy_over_the_mean_at_O_eV": -0.19}, "from_the_chosen_site_Å": 2.82, "film's_change": {"furthest_move": "O by 2.22 Å", "move_over_0.5_Å": "7 O, 1 In and 1 Ga", "bonds_broken": "5 In–O, 1 Ga–O and 1 Zn–O", "bonds_made": "5 In–O, 2 Ga–O and 1 Zn–O"}, "atoms_within_3.5_Å_xyz": "O 1.90 -0.40 1.03; O -0.95 0.53 -1.98; Ga 0.06 1.92 -1.29; In -1.13 -1.49 -1.65; Ga 0.79 -0.22 2.43; O 0.90 -2.01 -1.68; O 1.83 1.46 -1.49; O -0.89 -0.93 2.64; O -0.54 3.02 0.03; In 2.10 -2.24 0.16; O 0.62 1.55 2.77; O -2.07 -2.65 -0.19", "formation_energy_eV": {"r²SCAN": 2.74, "HSE06": 2.93, "DD-PBE0": 3.7, "HISS": 4.01, "HSE06, relaxed": 2.96}, "of_which_the_images'_correction_in_r²SCAN_eV": 0.22, "a_lower_form_one_hop_away": {"hop": "the vacancy moves", "barrier_in_r²SCAN_eV": 0.68, "formation_energy_eV": {"r²SCAN": 2.34, "HSE06": 2.5, "DD-PBE0": 3.27, "HISS": 3.56, "HSE06, relaxed": 2.55}}, "formation_energy_at_the_chosen_site,_before_it_settles_eV": {"r²SCAN": 3.44, "HSE06": 3.76, "DD-PBE0": 4.56, "HISS": 4.98, "HSE06, relaxed": 3.81}}, {"charge": "+1", "starting_structures": "5, of which 2 gave electrons to the conduction band", "trapped_electrons": {"of_the_highest_filled_level": "In with 5 O has 20% (and gains 0.31 e), Ga with 3 O has 19% (and gains 0.34 e)", "closest_of_those_metals": "In–Ga at 3.04 Å, against 3.11 in the perfect film"}, "film's_change": {"furthest_move": "In by 1.22 Å", "move_over_0.5_Å": "1 In and 4 O", "bonds_broken": "2 In–O and 1 Zn–O", "bonds_made": "2 In–O and 1 Zn–O"}, "trapped_electrons'_Kohn–Sham_level_eV": {"r²SCAN": -0.79, "HSE06": -1.38, "DD-PBE0": -2.18, "HISS": -1.99, "HSE06, relaxed": -1.36}, "formation_energy_eV": {"r²SCAN": 4.2, "HSE06": 4.27, "DD-PBE0": 4.69, "HISS": 5.02, "HSE06, relaxed": 4.28}, "of_which_the_images'_correction_in_r²SCAN_eV": 0.13}, {"charge": "0", "starting_structures": "35, of which 9 gave electrons to the conduction band", "trapped_electrons": {"of_the_highest_filled_level": "In with 4 O has 19% (and gains 0.56 e), Ga with 3 O has 18% (and gains 0.55 e)", "closest_of_those_metals": "In–Ga at 2.67 Å, against 3.11 in the perfect film"}, "film's_change": {"furthest_move": "In by 1.26 Å", "move_over_0.5_Å": "1 In and 4 O", "bonds_broken": "2 In–O and 1 Zn–O", "bonds_made": "2 In–O and 1 Zn–O"}, "atoms_within_3.5_Å_xyz": "In -0.25 -1.28 -1.22; Ga -1.80 0.62 -0.15; In 1.70 1.43 -1.40; O -1.53 2.20 0.69; O 1.16 -0.09 -2.62; O 1.79 -2.34 0.27; O 1.75 -0.10 2.43; O -1.48 -2.63 -0.15; O 1.40 2.74 0.06; O -2.94 -0.27 1.01; In 1.28 -2.14 2.29; O 3.30 0.30 -0.73; O -0.59 -1.20 3.15; O -2.84 0.89 -1.76", "trapped_electrons'_Kohn–Sham_level_eV": {"r²SCAN": -0.7, "HSE06": -1.3, "DD-PBE0": -2.09, "HISS": -1.84, "HSE06, relaxed": -1.36}, "formation_energy_eV": {"r²SCAN": 3.82, "HSE06": 3.6, "DD-PBE0": 3.65, "HISS": 3.96, "HSE06, relaxed": 3.58}}], "level_(+2/0)_from_the_conduction_edge_eV": {"r²SCAN": 0.54, "HSE06": 0.34, "DD-PBE0": -0.03, "HISS": -0.02, "HSE06, relaxed": 0.31}, "that_level_with_the_lower_forms_one_hop_away_eV": {"r²SCAN": 0.74, "HSE06": 0.55, "DD-PBE0": 0.19, "HISS": 0.2, "HSE06, relaxed": 0.51}, "stable_charge_at_the_conduction_edge,_before_any_hop": {"r²SCAN": "+2", "HSE06": "+2", "DD-PBE0": "0", "HISS": "0", "HSE06, relaxed": "+2"}, "those_methods_agree_on_it": false, "levels_with_every_charge_at_the_chosen_site_eV": {"(+2/0)": {"r²SCAN": 0.19, "HSE06": -0.08, "DD-PBE0": -0.46, "HISS": -0.51, "HSE06, relaxed": -0.11}, "(+2/+1)": {"r²SCAN": 0.75, "HSE06": 0.51, "DD-PBE0": 0.13, "HISS": 0.03, "HSE06, relaxed": 0.47}, "(+1/0)": {"r²SCAN": -0.38, "HSE06": -0.67, "DD-PBE0": -1.05, "HISS": -1.05, "HSE06, relaxed": -0.7}}, "correlation_energy_U_there,_the_second_electron's_level_less_the_first's_eV": {"r²SCAN": -1.13, "HSE06": -1.18, "DD-PBE0": -1.18, "HISS": -1.09, "HSE06, relaxed": -1.17}, "notes": ["In DD-PBE0 and HISS, the other charge is the stable one after that hop."], "note_on_the_runs": "A run of rough relaxations has up to four, with the time of all and the steps of the longest.", "run_times": ["rough r²SCAN relaxations of a search, in our DFT code, 40 runs (170 to 171 atoms): 49 to 901 s each on 8 vCPUs (AMD EPYC, Intel Xeon).", "relaxations with a learned potential, and not DFT, 2 runs (170 atoms): 4 to 5 s each on one shared H100.", "r²SCAN relaxation and single point, in our DFT code, 6 runs (170 to 171 atoms): 189 to 758 s each on 8 vCPUs (AMD EPYC, Intel Xeon).", "single points in HSE06, DD-PBE0, HISS, with the search for lower states, in our DFT code, 4 runs (170 atoms): 40 to 198 s each on one H200.", "HSE06 relaxation and single point, in our DFT code, 5 runs (170 to 171 atoms): 23 to 61 s each on one H200.", "rough r²SCAN relaxations of a search, in our DFT code, 3 runs (170 atoms): 305 to 541 s each on 4 vCPUs (AMD EPYC, Intel Xeon).", "the molecule O₂ in each method, in our DFT code (2 atoms): 291 s on 8 vCPUs (AMD EPYC).", "r²SCAN force constants by finite differences, in our DFT code (171 atoms): 312 s on 8 vCPUs (AMD EPYC).", "single points in HSE06, DD-PBE0, HISS, with the search for lower states, in our DFT code (171 atoms): 45 s on one H100.", "single points in r²SCAN, HSE06, DD-PBE0, HISS, with the search for lower states, in our DFT code (171 atoms): 144 s on one H200.", "single points in HSE06, with the search for lower states, in our DFT code (171 atoms): 37 s on one H200."]}